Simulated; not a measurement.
{"material": "LaSi₂ on GaP(001)", "family": "semiconductors under one contact", "design": {"semiconductor": "GaP", "face": "(001)", "contact": "LaSi2"}, "name": "LaSi₂ on GaP(001)", "semiconductor": "GaP", "semiconductor_face": "(001)", "contact": "LaSi2", "contact_structure": "ThSi₂ type", "contact_space_group": "I4_1/amd", "spin": "none, so any magnetic order is left out", "terminating_element": null, "segregated_element": null, "method": "Periodic cells of alternating semiconductor and contact, each with two interfaces and its own orientation of the contact, which takes the strain. The learned potential PET-MAD chose each cell's endings and arrangement. Our DFT code then relaxed all but the semiconductor's middle in r²SCAN (PAW, 480 eV). A barrier joins r²SCAN's Fermi level to the bulk's HSE06 band edges through the electrostatic potential in that middle, with spin–orbit coupling in the valence edge. It and the interface energy are means of the cell's two interfaces. The interface energy is against the bulk semiconductor and the strained contact, whose strain energy is the learned potential's, at the chemical potentials given, and against the pure element for any added atoms. A relaxation has settled once its forces are under 0.12 eV/Å and the next step promises under 0.03 eV, or once they are under 0.35 eV/Å and two steps have gained under 0.03 eV.", "check_against_measurements": {"summary": "The calculated electron barriers were compared with 84 published values, for cleanly laid metals and a few silicides on 16 semiconductors, and their difference between two semiconductors under one contact was 0.42 eV off (root mean square), or 0.38 eV without two partly finished cases. Diamond, SiC, GaN and ZnO were then set aside, as their barriers had been 0.6 to 1.2 eV off in separate checks of changing the contact, and on the other eleven it was 0.30 eV off, against 0.58 eV for predicting none, with barriers that were 0.16 eV too low on average, and nearly 0.4 eV on ZnS, ZnTe and CdTe. The difference between two contacts on one III–V crystal was worse than predicting none, and so was that between two nitrides or other such compounds on Si or Ge. On Ge, counting a later comparison, six of the seven contacts that were calculated under 0.35 eV measure 0.49 to 0.60. The ordered alloys, InAs, GaSb, AlSb, AlP, BP, BAs, BeTe, CdSe, the polar faces of CdS, compound contacts on any of these but Si and Ge, hole barriers, interface energies and the effect of changing the face are unchecked.", "properties": {"electron barrier": {"bar": "missed, with an error in a change of 0.42 eV, against a bar of 0.40 and 1.50 for predicting no change, once two partly finished cases are counted", "least_change_taken_as_resolved": "0.45 eV"}}, "failed": {"a barrier's change between two contacts on one III–V crystal": "an error in a change of 0.22 eV, against a bar of 0.40 and 0.17 for predicting no change", "a barrier's change between two nitrides or other such compounds on Si or Ge": "an error in a change of 0.36 eV, against a bar of 0.40 and 0.26 for predicting no change"}}, "notes": ["every interface is clean and at 0 K; the search lets the outer 3 to 4 Å of each crystal mix, which for a reactive metal can take up most or all of the contact, as that may be only 11 Å thick", "the search is short and can miss the lowest arrangement, and the barriers have no image lowering or band bending", "the k-mesh is shifted to leave out the zone's centre, so states at a band's very edge aren't sampled; a negative barrier means that the Fermi level lies in the band, and its size is rough", "VASP supplied the band edges' small steps from the k-mesh to the true extrema, and the spin–orbit shift"], "caution": "Some of these results are doubtful; see the notes after them.", "electron_barrier_eV": 1.44, "hole_barrier_eV": 0.79, "hse06_band_gap_eV": 2.23, "interface_energy_J_per_m2": 0.15, "values_are": "means over the cells", "cells_without_a_result": 0, "barrier_standard_error_eV": 0.16, "barrier_standard_error_is": "from the difference between a cell's two interfaces", "chemical_potentials_against_the_elements_eV": {"Ga": -0.53, "P": -0.53, "La": -1.06, "Si": -0.53}, "cells": [{"contact_face": "(001)", "contact_strains_percent": [-1.5, -1.6], "area_angstrom2": 74.3, "formula": "Ga40La25P46Si40", "electron_barrier_eV": 1.44, "hole_barrier_eV": 0.79, "interface_energy_J_per_m2": 0.15, "rough_electron_barriers_at_the_semiconductors_upper_and_lower_faces_from_the_field_in_its_middle_eV": [1.6, 1.28], "depth_of_the_deepest_atom_whose_bonding_differs_from_the_bulks_angstrom": 4.0, "k_mesh": [4, 4, 1], "largest_force_eV_per_angstrom": 0.108, "relaxation_settled": true, "thickest_mixed_layer_angstrom": 2.7, "contact_atoms": 65, "contact_atoms_over_3.6_angstrom_from_the_semiconductors": 52, "structure_from_the_learned_potential": {"lattice_angstrom": [[3.854, 7.707, 0.0], [-7.707, 3.854, 0.0], [-4.434, -1.76, 43.894]], "species": ["Si", "Si", "Si", "Si", "Si", "Si", "Si", "Si", "La", "La", "La", "La", "P", "P", "P", "P", "P", "Ga", "Ga", "Ga", "La", "Ga", "Ga", "P", "P", "P", "P", "P", "Ga", "Ga", "Ga", "Ga", "Ga", "P", "P", "P", "P", "P", "Ga", "Ga", "Ga", "Ga", "Ga", "P", "P", "P", "P", "P", "Ga", "Ga", "Ga", "Ga", "Ga", "P", "P", "P", "P", "P", "Ga", "Ga", "Ga", "Ga", "Ga", "P", "P", "P", "P", "P", "Ga", "Ga", "Ga", "Ga", "Ga", "P", "P", "P", "P", "P", "Ga", "Ga", "Ga", "Ga", "Ga", "P", "P", "P", "P", "P", "Ga", "Ga", "Ga", "Ga", "Ga", "P", "P", "P", "P", "P", "P", "La", "La", "La", "La", "Si", "Si", "Si", "Si", "Si", "Si", "Si", "Si", "La", "La", "La", "La", "Si", "Si", "Si", "Si", "Si", "Si", "Si", "Si", "La", "La", "La", "La", "Si", "Si", "Si", "Si", "Si", "Si", "Si", "Si", "La", "La", "La", "La", "Si", "Si", "Si", "Si", "Si", "Si", "Si", "Si", "La", "La", "La", "La"], "cartesian_positions_angstrom": [[-2.108, 7.418, -14.963], [1.805, 5.578, -14.948], [-4.004, 3.563, -14.895], [-0.131, 1.636, -14.879], [-0.149, 6.494, -13.967], [-3.984, 8.507, -13.858], [-5.885, 4.548, -13.695], [-2.05, 2.607, -13.73], [-1.167, 9.302, -12.593], [0.842, 3.632, -12.61], [-2.943, 5.468, -12.592], [2.719, 7.528, -12.363], [-0.134, 6.481, -11.774], [0.06, 2.107, -10.292], [-3.651, 2.447, -10.18], [-4.031, 8.083, -11.657], [-3.422, 9.839, -10.4], [-1.772, 1.915, -8.874], [-1.642, 9.663, -8.787], [-5.713, 5.705, -8.947], [-0.446, 5.582, -9.089], [-3.405, 4.822, -9.548], [-5.274, 9.656, -9.002], [1.928, 7.661, -7.559], [-2.013, 3.799, -7.463], [-1.902, 7.664, -7.586], [-5.849, 3.865, -7.447], [1.973, 3.849, -7.606], [-0.043, 7.718, -6.144], [-3.924, 3.85, -6.086], [-3.814, 7.72, -6.165], [-0.043, -0.018, -6.108], [0.007, 3.857, -6.124], [-3.854, 1.927, -4.769], [-3.854, 5.781, -4.769], [-3.854, 9.634, -4.769], [0.0, 1.927, -4.769], [0.0, 5.781, -4.769], [1.927, 5.781, -3.406], [-1.927, 1.927, -3.406], [-1.927, 5.781, -3.406], [-1.927, 9.634, -3.406], [-5.781, 5.781, -3.406], [1.927, 7.708, -2.044], [-1.927, 3.854, -2.044], [-1.927, 7.708, -2.044], [-5.781, 3.854, -2.044], [1.927, 3.854, -2.044], [-3.854, 7.708, -0.681], [0.0, 0.0, -0.681], [0.0, 3.854, -0.681], [0.0, 7.708, -0.681], [-3.854, 3.854, -0.681], [-3.854, 9.634, 0.681], [0.0, 1.927, 0.681], [0.0, 5.781, 0.681], [0.0, 9.634, 0.681], [-3.854, 5.781, 0.681], [-1.927, 5.781, 2.044], [-1.927, 9.634, 2.044], [-5.781, 5.781, 2.044], [1.927, 5.781, 2.044], [-1.927, 1.927, 2.044], [-1.927, 7.708, 3.406], [-5.781, 3.854, 3.406], [1.927, 3.854, 3.406], [1.927, 7.708, 3.406], [-1.927, 3.854, 3.406], [0.0, 3.854, 4.769], [0.0, 7.708, 4.769], [-3.854, 3.854, 4.769], [-3.854, 7.708, 4.769], [-3.854, 11.561, 4.769], [0.009, 5.78, 6.134], [0.0, 9.635, 6.104], [-3.888, 5.782, 6.141], [-3.866, 9.65, 6.127], [0.036, 1.906, 6.13], [-1.91, 1.828, 7.44], [-1.943, 5.807, 7.472], [-1.922, 9.733, 7.466], [1.929, 5.761, 7.532], [-5.786, 5.775, 7.586], [-1.927, 3.772, 8.694], [-1.953, 7.814, 8.747], [1.898, 7.666, 8.907], [-5.766, 7.714, 8.948], [-5.762, 3.86, 8.989], [-0.1, 3.91, 10.135], [-0.116, 7.796, 10.2], [-3.696, 3.723, 10.227], [-3.764, 7.841, 10.26], [-3.898, 11.423, 10.336], [-3.028, 5.756, 11.308], [-0.804, 5.83, 11.405], [-0.184, 2.002, 11.629], [-3.709, 1.874, 11.673], [-4.09, 9.585, 11.883], [-6.099, 5.683, 12.892], [-5.579, 2.748, 13.731], [-1.772, 0.858, 13.743], [0.413, 4.633, 13.806], [-3.559, 6.755, 13.91], [-2.612, 3.78, 14.892], [-0.686, 7.614, 15.055], [-4.609, 9.567, 15.084], [-6.539, 5.635, 15.136], [-4.496, 4.687, 16.126], [-0.794, 2.827, 16.13], [-2.609, 8.623, 16.225], [1.188, 6.633, 16.233], [-7.48, 3.738, 17.363], [-3.596, 1.843, 17.341], [-5.522, 7.62, 17.379], [-1.673, 5.69, 17.345], [-0.7, 2.789, 18.506], [-4.581, 4.727, 18.5], [1.194, 6.656, 18.582], [-2.632, 8.578, 18.573], [-1.684, 0.883, 19.67], [-5.516, 2.801, 19.668], [0.237, 4.717, 19.67], [-3.596, 6.637, 19.669], [-2.644, 3.762, 20.826], [-6.497, 5.688, 20.821], [-0.719, 7.616, 20.858], [-4.571, 9.542, 20.846], [-1.68, 0.875, 22.019], [-5.532, 2.801, 22.019], [0.243, 4.72, 22.019], [-3.61, 6.647, 22.02], [-3.601, 1.845, 23.145], [-7.458, 3.771, 23.142], [-1.684, 5.681, 23.145], [-5.538, 7.61, 23.14], [1.211, 6.653, 24.324], [-2.64, 8.579, 24.328], [-0.718, 2.799, 24.321], [-4.57, 4.723, 24.323], [-3.596, 1.827, 25.497], [-7.47, 3.762, 25.493], [-1.674, 5.688, 25.493], [-5.535, 7.62, 25.488], [-0.706, 7.607, 26.635], [-4.577, 9.548, 26.626], [-2.635, 3.761, 26.616], [-6.506, 5.69, 26.603], [-5.551, 2.747, 27.773], [-1.697, 0.852, 27.821], [-3.593, 6.691, 27.777], [0.264, 4.767, 27.801]]}, "structure_relaxed_in_r2scan": {"lattice_angstrom": [[3.854, 7.707, 0.0], [-7.707, 3.854, 0.0], [-4.415, -1.767, 43.768]], "species": ["Si", "Si", "Si", "Si", "Si", "Si", "Si", "Si", "La", "La", "La", "La", "P", "P", "P", "P", "P", "Ga", "Ga", "Ga", "La", "Ga", "Ga", "P", "P", "P", "P", "P", "Ga", "Ga", "Ga", "Ga", "Ga", "P", "P", "P", "P", "P", "Ga", "Ga", "Ga", "Ga", "Ga", "P", "P", "P", "P", "P", "Ga", "Ga", "Ga", "Ga", "Ga", "P", "P", "P", "P", "P", "Ga", "Ga", "Ga", "Ga", "Ga", "P", "P", "P", "P", "P", "Ga", "Ga", "Ga", "Ga", "Ga", "P", "P", "P", "P", "P", "Ga", "Ga", "Ga", "Ga", "Ga", "P", "P", "P", "P", "P", "Ga", "Ga", "Ga", "Ga", "Ga", "P", "P", "P", "P", "P", "P", "La", "La", "La", "La", "Si", "Si", "Si", "Si", "Si", "Si", "Si", "Si", "La", "La", "La", "La", "Si", "Si", "Si", "Si", "Si", "Si", "Si", "Si", "La", "La", "La", "La", "Si", "Si", "Si", "Si", "Si", "Si", "Si", "Si", "La", "La", "La", "La", "Si", "Si", "Si", "Si", "Si", "Si", "Si", "Si", "La", "La", "La", "La"], "cartesian_positions_angstrom": [[-2.097, 7.45, -14.907], [1.808, 5.6, -14.898], [-4.026, 3.578, -14.892], [-0.149, 1.653, -14.888], [-0.161, 6.474, -13.989], [-4.005, 8.479, -13.878], [-5.924, 4.547, -13.76], [-2.082, 2.617, -13.804], [-1.193, 9.308, -12.546], [0.834, 3.622, -12.621], [-2.957, 5.49, -12.625], [2.686, 7.552, -12.332], [-0.128, 6.479, -11.804], [0.048, 2.12, -10.293], [-3.649, 2.432, -10.166], [-4.065, 8.113, -11.653], [-3.446, 9.838, -10.396], [-1.774, 1.93, -8.842], [-1.642, 9.645, -8.775], [-5.681, 5.696, -8.993], [-0.507, 5.54, -9.146], [-3.397, 4.808, -9.613], [-5.296, 9.681, -8.975], [1.946, 7.671, -7.533], [-2.008, 3.807, -7.434], [-1.901, 7.638, -7.591], [-5.853, 3.864, -7.455], [1.979, 3.846, -7.618], [-0.036, 7.712, -6.151], [-3.932, 3.846, -6.094], [-3.813, 7.717, -6.176], [-0.03, -0.012, -6.103], [0.015, 3.864, -6.137], [-3.854, 1.927, -4.769], [-3.854, 5.781, -4.769], [-3.854, 9.634, -4.769], [0.0, 1.927, -4.769], [0.0, 5.781, -4.769], [1.927, 5.781, -3.406], [-1.927, 1.927, -3.406], [-1.927, 5.781, -3.406], [-1.927, 9.634, -3.406], [-5.781, 5.781, -3.406], [1.927, 7.708, -2.044], [-1.927, 3.854, -2.044], [-1.927, 7.708, -2.044], [-5.781, 3.854, -2.044], [1.927, 3.854, -2.044], [-3.854, 7.708, -0.681], [0.0, 0.0, -0.681], [0.0, 3.854, -0.681], [0.0, 7.708, -0.681], [-3.854, 3.854, -0.681], [-3.854, 9.634, 0.681], [0.0, 1.927, 0.681], [0.0, 5.781, 0.681], [0.0, 9.634, 0.681], [-3.854, 5.781, 0.681], [-1.927, 5.781, 2.044], [-1.927, 9.634, 2.044], [-5.781, 5.781, 2.044], [1.927, 5.781, 2.044], [-1.927, 1.927, 2.044], [-1.927, 7.708, 3.406], [-5.781, 3.854, 3.406], [1.927, 3.854, 3.406], [1.927, 7.708, 3.406], [-1.927, 3.854, 3.406], [0.0, 3.854, 4.769], [0.0, 7.708, 4.769], [-3.854, 3.854, 4.769], [-3.854, 7.708, 4.769], [-3.854, 11.561, 4.769], [0.01, 5.781, 6.142], [0.004, 9.636, 6.112], [-3.882, 5.782, 6.148], [-3.865, 9.649, 6.131], [0.032, 1.909, 6.135], [-1.911, 1.829, 7.452], [-1.94, 5.805, 7.482], [-1.922, 9.728, 7.471], [1.933, 5.763, 7.532], [-5.786, 5.777, 7.579], [-1.917, 3.774, 8.717], [-1.958, 7.812, 8.764], [1.897, 7.666, 8.917], [-5.761, 7.715, 8.953], [-5.761, 3.862, 8.981], [-0.085, 3.927, 10.154], [-0.115, 7.794, 10.208], [-3.711, 3.716, 10.222], [-3.772, 7.836, 10.28], [-3.891, 11.417, 10.341], [-3.049, 5.748, 11.318], [-0.827, 5.841, 11.425], [-0.163, 1.99, 11.606], [-3.724, 1.876, 11.686], [-4.089, 9.605, 11.898], [-6.144, 5.693, 12.96], [-5.567, 2.756, 13.746], [-1.754, 0.884, 13.742], [0.383, 4.641, 13.825], [-3.561, 6.727, 13.927], [-2.617, 3.773, 15.0], [-0.682, 7.605, 15.115], [-4.598, 9.548, 15.165], [-6.553, 5.64, 15.22], [-4.519, 4.7, 16.142], [-0.769, 2.819, 16.138], [-2.615, 8.6, 16.245], [1.203, 6.643, 16.234], [-7.488, 3.732, 17.407], [-3.599, 1.835, 17.375], [-5.525, 7.624, 17.42], [-1.665, 5.686, 17.396], [-0.72, 2.8, 18.536], [-4.578, 4.722, 18.528], [1.195, 6.658, 18.602], [-2.631, 8.576, 18.598], [-1.683, 0.874, 19.687], [-5.524, 2.8, 19.693], [0.244, 4.722, 19.691], [-3.602, 6.64, 19.692], [-2.639, 3.762, 20.83], [-6.498, 5.69, 20.833], [-0.714, 7.615, 20.872], [-4.572, 9.544, 20.849], [-1.68, 0.881, 22.022], [-5.53, 2.798, 22.027], [0.24, 4.718, 22.022], [-3.614, 6.638, 22.027], [-3.601, 1.852, 23.106], [-7.454, 3.774, 23.095], [-1.685, 5.685, 23.101], [-5.532, 7.612, 23.092], [1.212, 6.654, 24.249], [-2.643, 8.579, 24.257], [-0.714, 2.801, 24.275], [-4.567, 4.726, 24.278], [-3.592, 1.825, 25.433], [-7.47, 3.768, 25.421], [-1.669, 5.683, 25.427], [-5.539, 7.626, 25.416], [-0.709, 7.606, 26.52], [-4.585, 9.557, 26.514], [-2.636, 3.765, 26.544], [-6.506, 5.693, 26.529], [-5.548, 2.753, 27.658], [-1.687, 0.849, 27.716], [-3.599, 6.685, 27.667], [0.264, 4.761, 27.71]]}}], "notes_on_the_results": {"notes": ["in cell 1 the two interfaces together are rich in the semiconductor's anions, as the search could choose among a face's endings and add atoms; a real contact with fewer to draw on could have another barrier", "the chemical potentials given are in the middle of the range that the two crystals allow; the search could add or remove atoms at those, as if from a reservoir, and the interface energy includes what that gained; had the two crystals been their only source, with pure elements left over, the same cells would give about 1.1 J/m², or less if those elements reacted in turn", "in its cell the two crystals have mixed, so the interface isn't abrupt: the barrier there is that of the mixed layer found, and not of the contact's own crystal and face, and the interface energy includes the heat of that reaction, as far as this thin cell and short search let it go"]}, "run_times": ["structure search with the learned potential PET-MAD (151 atoms): 629 s on 16 vCPUs (AMD EPYC).", "r²SCAN relaxation in our DFT code (151 atoms): 116 s on 16 vCPUs (AMD EPYC).", "r²SCAN single point in our DFT code (151 atoms): 1,078 s on 16 vCPUs (AMD EPYC)."]}